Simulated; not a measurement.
{"formula": "BaRhPtBi2", "space_group": "P2_1/m", "property": "Bader charges", "method": {"name": "r²SCAN+rVV10, with Bader's analysis of the density", "program": "our DFT code", "known_error": "In our tests on over 100 crystals, our DFT code's and VASP's mean charges of an element differed by 0.01 e in the median, and by about 0.3 e at most, in perchlorates, where our DFT code's match a calculation with all the electrons."}, "notes": ["Sites are numbered by element in the order of the structure's list, and are given only where an element's atoms differ by 0.05 e or more.", "A Bader charge is not an oxidation state: in a salt it's usually smaller, and in an alloy it also counts how the atoms share the space.", "Our own script averages the atoms' charges, and gives any maximum of the density on a bond between two like atoms of a non-metal or metalloid to those atoms.", "Electrons between the atoms, as in an electride, count as an atom's unless the density has a maximum there.", "The values leave out spin–orbit coupling."], "structure": {"cell": {"a": 4.929, "b": 4.836, "c": 10.673, "beta": 92.07}, "sites": [["Ba", "2e", 0.237, 0.25, 0.243], ["Rh", "2e", 0.8132, 0.25, 0.005], ["Pt", "2e", 0.2591, 0.25, 0.6284], ["Bi", "2e", 0.292, 0.25, 0.8896], ["Bi", "2e", 0.7503, 0.25, 0.5012]], "relaxed_in": "r²SCAN+rVV10", "starting_structure": "a calculated one from the Open Quantum Materials Database"}, "values": {"mean_charges_e": {"Ba": 1.3, "Rh": -0.62, "Pt": -1.07, "Bi": 0.2}, "charges_of_unlike_sites_e": {"Bi1": 0.11, "Bi2": 0.29}, "mean_basin_volumes_Å3": {"Ba": 26.2, "Rh": 22.3, "Pt": 27.2, "Bi": 25.7}}, "ground_state": {"method": "r²SCAN+rVV10", "program": "our DFT code", "energy_above_hull_meV_per_atom": 5, "magnetic_order": "none"}, "run_times": {"this_property": ["Our DFT code, r²SCAN+rVV10 single point with Bader charges (10 atoms, 360 k-points): 24 s on 16 vCPUs (AMD EPYC)."]}}